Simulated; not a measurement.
{"formula": "Na3Cd2FeO6", "space_group": "C2/m", "property": "magnetic ground state among collinear orders", "method": {"name": "r²SCAN+U (U = 2.5 eV on Fe)", "program": "dft", "known_error": "On oxides and halides with a U in our tests, it told rightly whether a magnet has a net moment or is an antiferromagnet in 158 of 184, missed measured ordered moments by 0.3 μB on average, and gave an order to 10 of 11 that really have none. Its competing phases and elements may have used any of our builds. Put on one zero, their energies agreed within 0.13 meV per atom in nine of ten, but about one magnetic run in fifty ended in another state."}, "notes": ["The moments are spins alone, and a site's is that within a sphere whose radius is about 0.4 of its atom's shortest bond.", "A label such as O1 counts that element's sites, in the structure's order.", "In our tests on oxides, the gap in r²SCAN with a U missed measured ones by 0.5 eV on average, and was about as often too wide as too narrow."], "caution": "Some of these results are doubtful; see the notes after them.", "structure": {"cell": {"a": 5.59, "b": 9.649, "c": 5.654, "beta": 109.89}, "sites": [["Na", "2a", 0, 0, 0], ["Na", "4g", 0, 0.3372, 0], ["Cd", "4h", 0, 0.1673, 0.5], ["Fe", "2d", 0, 0.5, 0.5], ["O", "4i", 0.288, 0, 0.7001], ["O", "8j", 0.2107, 0.3588, 0.7116]], "relaxed_in": "r²SCAN+U (U = 2.5 eV on Fe)", "starting_structure": "a calculated one from the Alexandria database"}, "values": {"magnetic_order": "antiferromagnetic", "kind_of_order_is_decided_in_this_method": true, "net_moment_μB_per_formula_unit": 0.0, "site_moments_μB": {"Fe": [2.96, -2.96], "O1": [0.04, -0.04], "O2": [0.05, -0.05]}, "list_of_orders": [{"order": "the ground state's order (spins opposed in 2/3 of the Fe–Fe pairs at 5.58 Å, none at 5.65 Å and all at 6.46 Å)", "energy_meV_per_magnetic_atom": -1.1}, {"order": "spins opposed in 2/3 of the Fe–Fe pairs at 5.58 Å, all at 5.65 Å and none at 6.46 Å", "energy_meV_per_magnetic_atom": -1.0}, {"order": "spins opposed in 2/3 of the Fe–Fe pairs at 5.58 Å, all at 5.65 Å and all at 6.46 Å", "energy_meV_per_magnetic_atom": -0.1}, {"order": "parallel spins", "energy_meV_per_magnetic_atom": 0}]}, "ground_state": {"method": "r²SCAN+U", "program": "dft", "energy_above_hull_meV_per_atom": 24}, "notes_on_the_results": {"notes": ["By their coarse meshes of k-points, the list's energies can be several meV off.", "Spins are opposed in 2/3 of the Fe–Fe pairs at 5.58 Å and in none at 5.65 Å. The spins form alternating (110) layers, 4.6 Å apart.", "This is the lowest state found from 11 collinear starts. The list's distances and energies, per Fe, are from rougher runs with fewer k-points, on the structure relaxed from parallel spins. With the full k-points, and relaxed only where that promised a gain, this state lies 1.1 meV per Fe below parallel spins. Relaxing this order promised next to no gain, so its structure is the one to which the parallel start relaxed. The list leaves out further states, from +0.2 up."]}}